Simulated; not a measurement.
{"formula": "CoPd7", "space_group": "I4/mmm", "property": "surface energy and work function", "of": {"face": "(1 0 1)", "termination": "half a plane of Co, with Pd at 0.45 Å beneath it as cut"}, "method": {"name": "r²SCAN on a slab", "program": "dft", "known_error": "In our r²SCAN tests on four faces of Fe and Ni, work functions were 0.25 to 1.0 eV too low, and Fe's mean surface energy matched measurement; other magnets' are untested."}, "notes": ["The slab was started in the crystal's magnetic order, and no other was tried at the face.", "The surface stress is rough: in our test on one face of a metal, it went from 0.8 to 1.9 N/m with the mesh and the thickness.", "The moments are sizes, for each element's outermost atoms, however deep those lie. Each is within a sphere whose radius is about 0.4 of its atom's shortest bond, so a change in that bond at the face changes the value by that alone.", "The cut leaves half of one plane on each side, and a face that ends in a whole plane can have very different values.", "The cut breaks 38.5 Pd–Pd (2.71 to 2.81 Å) and 19.3 Co–Pd (2.71 to 2.73 Å) bonds per nm², for the two new faces together.", "The slab is bare and stoichiometric. A learned potential (PET-OMat) chose its cut and starting positions, from which r²SCAN relaxed it. A reconstruction may have been missed, and no other thickness was tried.", "The remaining notes are on the crystal's structure and ground state.", "r²SCAN puts the magnetic metals Cr, Fe and Co too low in energy beside many of their compounds, so one that has been made can seem unstable, most of all where that element is among its competing phases.", "r²SCAN can give a metal moments that are too large, or that the real one lacks, and can choose the wrong order."], "structure": {"cell": {"a": 3.863, "c": 15.661}, "sites": [["Co", "2a", 0, 0, 0], ["Pd", "2b", 0, 0, 0.5], ["Pd", "4e", 0, 0, 0.2513], ["Pd", "8g", 0, 0.5, 0.121]], "relaxed_in": "r²SCAN", "starting_structure": "a calculated one from the Alexandria database", "slab": {"atoms": 48, "thickness_A": 11.3, "surface_cell": {"a": 3.86, "b": 16.13, "gamma": 90.0}}}, "values": {"surface_energy_J_per_m2": 1.9, "work_function_eV": 4.77, "tensile_surface_stress_averaged_over_directions_N_per_m": 1.8, "outer_atoms_move_out_from_slab_middle_A": {"Co": -0.31}, "moment_within_spheres_of_topmost_atoms_μB": {"Co": 2.36, "Pd": 0.27}, "their_moment_within_spheres_in_the_crystal_μB": {"Co": 2.36, "Pd": 0.35}}, "ground_state": {"method": "r²SCAN", "program": "dft", "energy_above_hull_meV_per_atom": 11, "magnetic_order": "ferromagnetic"}, "notes_on_the_results": {"notes": ["Another cut of this face gives 1.87 J/m², as the mean of its two sides.", "Another cut of this face gives 1.89 J/m², as the mean of its two sides."]}, "run_times": {"this_property": ["The learned potential PET-OMat, first guess at the structure, which DFT may not use (8 atoms): 8 s on 4 vCPUs (Intel Xeon).", "The learned potential PET-OMat, screening and relaxations of candidate slabs, 3 runs (at most 96 atoms): from 26 s (1 face) to 3.2 min (14 faces) on 16 vCPUs (AMD EPYC), summing to 4.2 min.", "r²SCAN relaxation in a fixed cell, 4 runs (spin-polarised, cell with vacuum): from 4.1 min (40 atoms, 28 k-points, 4 steps) to 6.0 min (24 atoms, 50 k-points, 5 steps) on 16 vCPUs, summing to 21 min.", "r²SCAN relaxation in a fixed cell (16 atoms, 100 k-points, spin-polarised, cell with vacuum, 4 steps): 4.2 min on 4 vCPUs (Intel Xeon Platinum 8375C).", "r²SCAN single point, 9 runs (spin-polarised): from 40 s (16 atoms, 196 k-points, cell with vacuum) to 7.6 min (24 atoms, 98 k-points, cell with vacuum) on 16 vCPUs, summing to 38 min.", "Together these used 17 vCPU-hours.", "These runs were for 5 cuts of its faces together."]}}